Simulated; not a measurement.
{"formula": "Mn3Au5", "space_group": "P4/mmm", "property": "magnetocrystalline anisotropy and orbital moments", "method": {"name": "r²SCAN with spin–orbit coupling, in the projected form, by second variation, summed by tetrahedra", "program": "dft", "known_error": "On 20 ferromagnetic metals in our tests, given their measured structures and orders, it had the measured easy direction for 16 and the anisotropy constant within a factor of two for 10, but another order can reverse its sign. r²SCAN has no unique form for spins that can tilt. On 60 random magnets with small cells, in the DFT code but with smearing, older PAW data and coarser k-meshes, the spin–orbit part in its multicollinear form, which we trust less, differed from the projected form's by a median of 21%, and had the other sign for 6. In the projected form, second variation came within 10% of self-consistent runs for 56 of the 58 of those that had both."}, "notes": ["With so heavy an element, second variation can be a third off a self-consistent result.", "The anisotropy is for 0 K, and includes the dipolar energy. We haven't tested the orbital moments against measurements.", "The remaining notes are on the crystal's structure and ground state.", "r²SCAN can give a metal moments that are too large, or that the real one lacks, and can choose the wrong order.", "r²SCAN's large moments on Mn made several metals' volumes over 5% too large in our tests."], "values": {"anisotropy_constant_MJ_per_m3": -5.67, "anisotropy_energy_meV_per_magnetic_atom": -1.6, "easy_plane_at_right_angles_to": "c", "direction_is_clear_of_the_k_point_error": true, "orbital_moments_μB": {"spins along c": {"Mn1": 0.009, "Mn2": 0.005, "Au2": 0.019, "Au3": 0.017}, "spins along a": {"Mn1": -0.007, "Mn2": -0.005, "Au2": 0.025, "Au3": 0.025}}}, "structure": {"cell": {"a": 3.379, "c": 11.681}, "sites": [["Mn", "1a", 0, 0, 0], ["Mn", "2h", 0.5, 0.5, 0.3726], ["Au", "1b", 0, 0, 0.5], ["Au", "2g", 0, 0, 0.2562], ["Au", "2h", 0.5, 0.5, 0.1204]], "relaxed_in": "r²SCAN", "starting_structure": "a calculated one from the Alexandria database"}, "ground_state": {"method": "r²SCAN", "program": "dft", "energy_above_hull_meV_per_atom": 2, "magnetic_order": "antiferromagnetic"}, "notes_on_the_results": {"notes": ["In the calculated order, spins are opposed in all of the Mn2–Mn2 pairs at 2.98 Å and in none of the Mn1–Mn1 pairs at 3.38 Å. An element's sites are numbered as they come in the structure. The real crystal's pattern can be another.", "Spin–orbit coupling is added to the collinear state by second variation. In r²SCAN the spin moments within atomic spheres are Mn1 ±4.17, Mn2 ±4.18, Au2 ±0.05, Au3 ±0.05 μB.", "The spins lie in the plane at right angles to c. Along c they cost 1.57 meV per magnetic atom more, so K = −5.67 MJ/m³, to within about 0.11 from the k-points and how they are summed.", "In meV per magnetic atom, the energy along a less that along c is made of −1.36 from spin–orbit coupling in second variation with smearing, −0.03 from removing the smearing and −0.18 from the dipolar fields between the atoms (without a sample's shape). Half the change in each element's spin–orbit energy is Mn +0.26, Au −1.40. That splits what two elements cause together equally between them, and would add up to the first part if second order were exact.", "Orbital moments are means over a site's atoms, projected on orthogonalised (Löwdin) atomic orbitals, in second variation, and positive where parallel to the atom's spin.", "The dipolar part is summed over the spin density of the run without spin–orbit coupling. It leaves out each atom's field on itself, taking an atom to be all the points that lie nearest to it.", "In its projected form, r²SCAN sees the spin density only along the direction that is being tested, so a tilt of the spins away from that direction has no exchange field.", "The finest k-mesh has 4,374 points. The directions' energies are summed on it by tetrahedra, which have no smearing but converge more slowly with the k-mesh. The density, the spin and orbital moments and the elements' shares have a Gaussian smearing of 0.1 eV. The PAW data and the cutoff, of 528 eV, are the defaults of the DFT code."]}, "run_times": {"this_property": ["r²SCAN single point (16 atoms, 162 k-points, spin-polarised): 28 s on 8 vCPUs (Intel Xeon).", "NumPy and SciPy, dipolar sum over the spin density: 7 s on 8 vCPUs (Intel Xeon).", "r²SCAN single point with force-theorem magnetic anisotropy, continued from the converged state, 3 runs (16 atoms, 162 k-points, spin-polarised): from 1.7 min to 8.9 min (4,374-point k-mesh for the non-self-consistent bands) on 8 vCPUs (Intel Xeon), summing to 15 min.", "Together these used 2.1 vCPU-hours."]}}